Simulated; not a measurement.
{"formula": "Sr3GeI8", "space_group": "C222", "property": "orbital make-up of the electronic states", "method": {"name": "r²SCAN+rVV10, with Löwdin's projections of the states", "program": "our DFT code", "known_error": "In our tests on 61 crystals, our DFT code and VASP agreed within 0.05 eV on a centre and 1 point on a share nine times in ten, but another choice of orbitals often changes a share by 10 to 60% of itself, and typically moves a centre by 0.1 eV, or by 0.3 for an early metal's d and 0.7 for a metal's p."}, "notes": ["Our DFT code projects the states on free atoms' orbitals, made orthogonal by Löwdin's method, and our own script averages over energy, so counts and shares are approximate.", "A shell's centre is the mean energy of the middle 80% of its filled states, over all its element's atoms, and its marks are the means around their 10% and 90% points. Its count includes its share of the bonds, so a formally empty shell has one too.", "Energies are from the valence-band top, and states are counted down to −17 eV. A shell may have gaps between its marks, so its centre is a mean and needn't be a level. Weight in a distant band can pull a mark far out, and the centre too.", "The shares of the highest filled and the lowest empty state are means over any states that are degenerate with them. Those within 0.3 eV can differ, since a flatter band nearby can outweigh that state.", "The rest of the states lies in shells that aren't named, such as most elements' outer s, or in no orbital, as between the atoms. Most metals' empty p shells aren't projected on, so their neighbours' counts and shares take in part of that weight.", "The empty d shell of Sr is projected on for the shares, and not for the counts.", "The d shell of Sr is wide enough to take in part of the neighbours' states, so its weight in the filled states can be too high.", "These states are calculated without spin–orbit coupling, which would split I 5p.", "The remaining notes are on the crystal's structure and ground state.", "The gap of a halide in r²SCAN+rVV10 is typically 25 to 35% too narrow, by our tests.", "With spin–orbit coupling a gap in r²SCAN+rVV10 is usually too narrow, so it needn't be nearer the real one than the gap without."], "structure": {"cell": {"a": 9.111, "b": 12.849, "c": 9.162}, "sites": [["Sr", "2a", 0, 0, 0], ["Sr", "4k", 0.25, 0.25, 0.7467], ["Ge", "2d", 0, 0, 0.5], ["I", "4g", 0, 0.2547, 0], ["I", "4h", 0, 0.235, 0.5], ["I", "8l", 0.2394, -0.0032, 0.7324]], "relaxed_in": "r²SCAN+rVV10", "starting_structure": "a calculated one from the Alexandria database"}, "values": {"filled_shells": {"Ge 4s": {"electrons_per_atom": 2.0, "centre_eV": -6.17, "lower_mark_eV": -8.8, "upper_mark_eV": -0.1}, "Ge 4p": {"electrons_per_atom": 1.8, "centre_eV": null, "lower_mark_eV": null, "upper_mark_eV": -1.8}, "I 5p": {"electrons_per_atom": 5.6, "centre_eV": -1.44, "lower_mark_eV": -2.6, "upper_mark_eV": -0.6}}, "shares_within_0.3_eV_of_the_valence_band_top_percent": {"I 5p": 73, "Ge 4s": 20, "Sr 4d": 6, "the rest": 1}, "shares_within_0.3_eV_of_the_conduction_band_bottom_percent": {"Ge 4p": 62, "I 5p": 20, "Sr 4d": 6, "the rest": 11}, "shares_of_the_highest_filled_state_percent": {"I 5p": 75, "Ge 4s": 20, "Sr 4d": 4, "the rest": 1}, "shares_of_the_lowest_empty_state_percent": {"Ge 4p": 63, "I 5p": 19, "Sr 4d": 7, "the rest": 11}}, "ground_state": {"method": "r²SCAN+rVV10", "program": "our DFT code", "energy_above_hull_meV_per_atom": 47, "magnetic_order": "none"}, "notes_on_the_results": {"notes": ["Part of Ge 4p lies far down, among the s bands, which pull its lower mark down to −10.2 eV, and can pull its centre too, which comes out at −3.20 eV, so neither is given as a value."]}, "run_times": {"this_property": ["Our DFT code, r²SCAN+rVV10 single point with density of states, 2 runs (12 atoms, 48 k-points, 384-point k-mesh for the density of states): 1.7 to 2.0 min each on 16 vCPUs (Intel Xeon).", "Of these, the runs added for the analysis of the shells (methods run: r²SCAN+rVV10) used 27 vCPU-minutes.", "Of these, the runs added for the analysis of the band edges (methods run: r²SCAN+rVV10) used 32 vCPU-minutes.", "A calculation may also rest on runs that weren't added for it."]}}